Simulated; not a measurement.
{"formula": "Ra2Ag5CmS6", "space_group": "C2/m", "property": "refractive index and optical absorption", "method": {"name": "r²SCAN by independent particles, moved to HSE06's gap, without excitons, local fields, phonons or spin–orbit coupling", "program": "dft", "known_error": "We have no test on magnets, and in our tests on 54 other crystals with direct gaps over 1.2 eV, it missed the refractive index measured below the gap by 3% on average."}, "notes": ["In a magnet one shift for all transitions is crude, and those within an ion's own shell, which colour many such crystals, are missing. If p, d or f levels of Cm form a band edge, spin–orbit coupling mixes them, which can shrink the spread between polarisations. r²SCAN misplaces the f levels of Cm, so the transitions from or to them are unreliable.", "The onsets share the error of HSE06's gap. We have no test on such magnets, and in our tests on four magnetic dioxides of actinides HSE06 missed the measured gap by 0.3 eV on average.", "The remaining notes are on the crystal's structure and ground state.", "Nearly all the compounds of Cm and Ra from which the hull is built are copies of like elements' compounds, so a missing competing phase is likelier than usual.", "The gap in r²SCAN is typically 20 to 30% too narrow, by our tests.", "r²SCAN can choose the wrong magnetic order, or give one to a crystal that really has none."], "values": {"refractive_index_at_long_wavelengths": 2.51, "electronic_permittivity": 6.32, "refractive_index_at_589_nm": 2.72, "refractive_index_at_589_nm_by_polarisation": {"at 26° from a": 2.67, "along b": 2.7, "at 30° from c": 2.77}, "birefringence_at_long_wavelengths": 0.086, "birefringence_at_589_nm": 0.098, "abbe_number": null, "onset_of_direct_absorption_at_1_per_μm_eV": 2.49, "onset_above_band_gap_eV": 0.23, "onset_of_direct_absorption_at_10_per_μm_eV": 3.21, "direct_absorption_at_589_nm_per_μm": 0, "efficiency_of_an_ideal_solar_cell_0.5_μm_thick_by_direct_absorption_percent": 13.2}, "structure": {"cell": {"a": 14.171, "b": 4.281, "c": 11.22, "beta": 94.09}, "sites": [["Ag", "2a", 0, 0, 0], ["Ag", "4i", 0.0223, 0, 0.2528], ["Ag", "4i", 0.3615, 0, 0.0401], ["Ra", "4i", 0.2508, 0, 0.7101], ["Cm", "2d", 0, 0.5, 0.5], ["S", "4i", 0.1259, 0, 0.4517], ["S", "4i", 0.1582, 0, 0.0923], ["S", "4i", 0.4199, 0, 0.2623]], "relaxed_in": "r²SCAN", "starting_structure": "a guess, made by putting other elements into another crystal's structure, with its cell estimated from like compounds, by learned potentials and a fit to DFT's volumes"}, "ground_state": {"method": "r²SCAN", "program": "dft", "energy_above_hull_meV_per_atom": 0, "magnetic_order": "antiferromagnetic"}, "notes_on_the_results": {"notes": ["Every transition is moved up by 0.54 eV, which makes the least direct gap 2.25 eV, as in HSE06. That is also its band gap.", "The transition across r²SCAN's least direct gap is allowed: its Kane energy 2|p|²/m is 1.05 eV, as a mean over polarisations.", "Some polarisation reaches 1 per μm at 2.28 eV, and at 2.68 eV all of them do, a spread of 0.40 eV. The first polarisation lies along b and the last along a, 90° apart.", "Up to 9 eV, the mean ε₂, smoothed by 0.1 eV, has a peak of 8.5 at 5.0 eV.", "The mean index rises by 0.2140 from 656 to 486 nm, for an Abbe number of 8.0, which doesn't count, since the crystal absorbs at or near those wavelengths.", "Sunlight (AM1.5G) offers 9.7 mA/cm² above the band gap of 2.25 eV, of which a film 500 nm thick on a mirror, with no reflection at its front, absorbs 7.4. With only the radiative loss of a perfect absorber with that gap, a film's efficiency would be 13.2%."]}, "run_times": {"this_property": ["HSE06 single point with band energies (28 atoms, 8 k-points, bands at 1 k-point, spin-polarised): 8.4 min on 32 vCPUs (Intel Xeon).", "r²SCAN single point with independent-particle optics, 2 runs (28 atoms, 60 k-points, spin-polarised): 2.3 min (1 k-point for the optics, 92 empty bands) and 79 min (168 empty bands, k·p interpolation between the k-points) on 16 vCPUs (Intel Xeon).", "Together these used 26 vCPU-hours."]}}